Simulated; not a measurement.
{"step": "(Cp)* → CHCHCHCHCH*", "abbreviations": {"Cp": "cyclopentadienyl, C5H5"}, "face": "Ru(10-11)", "about": "Part of a network of reactions for the thermal atomic layer deposition of Ru on itself. The slab was cut from the crystal at rev-vdW-DF2's lattice (a = 2.711, c = 4.276 Å), and is 6.5 Å thick, with its lowest 50% of atoms held. In rev-vdW-DF2 its surface energy is 10% above that of the lowest face that was tried, (0001). In rev-vdW-DF2's tests of this slab with Cl, CO and an adatom, a finer k-mesh than the energies' moved an energy of adsorption by up to 0.02 eV (1.0%), a wider cell (where the site was the same) by 0.008 eV (0.4%), and more held layers by 0.09 eV (4.8%), where the percentages are of those energies' mean size.", "method": "Plane-wave PAW DFT in our DFT code. rev-vdW-DF2 made the structures and vibrations, from starts that learned potentials proposed, and r²SCAN+rVV10, optB88-vdW and RPBE are single points on those structures. optB88-vdW is close kin to rev-vdW-DF2, so their agreement shows little, and RPBE has no dispersion, so it binds large fragments too weakly. A star marks what is adsorbed. Each fragment is alone in its cell on a clean face, where a film that grows is crowded and rough. Energies are electronic, with no zero-point energy unless they say so. The slab is Ru56, with its lowest 28 atoms held, in a cell of 0.93 nm² by 22.5 Å, with a dipole correction. Its k-mesh is 2×2 shifted for structures and 3×3 for energies, which are extrapolated from a Gaussian smearing of 0.2 eV. Each energy had a search for lower electronic states. rev-vdW-DF2's also tested for a magnet, and the other methods have spin only where it found one. Wavenumbers are with the slab held still, so by the reduced mass the stretch of a bond to one of its atoms is too low, by up to about half where that atom is much the lighter. Reactants and products are each at their lowest found, and apart, from runs that aren't among those timed here. Atoms count as bonded within 1.22 times the sum of their covalent radii plus 0.1 Å, and hollows of different stacking aren't told apart.", "search": "The learned potential PET-MAD began 18 scans and 40 guesses with the bonds half made, and refined the lowest, which it also tried at 24 other places. Another learned potential climbed from 32 copies of the lowest tops. DFT tried 3 of the lowest paths, and a lower one may exist. Moves between sites and conformers are taken to be faster than the step. One calculator jumped between all these structures, which is the likely cause of any warning on its trajectory's energy.", "known_errors": ["Against 15 barriers of small molecules on Ru, Rh, Ir and NiAl, derived from measurements (three are those of functionals that match molecular beams, one of them RPBE), the mean absolute error was 0.41 eV (46% of the mean size) in rev-vdW-DF2, 0.50 (55%) in r²SCAN+rVV10, 0.35 (39%) in optB88-vdW and 0.16 (18%) in RPBE. On average rev-vdW-DF2 put the 7 from the gas 0.56 eV (77%) too low, the 5 splittings on the surface 0.29 eV (31%) too low and the 3 recombinations 0.28 eV (22%) too high. In rev-vdW-DF2, 29 differences between them of over 0.2 eV (0.87 on average) were 58% off, and 86% had the right sign. So rev-vdW-DF2 missed our pass mark (0.2 eV and 25%, with differences under 50% off and 85% right in sign). RPBE met it. Trends between faces are barely tested. No measured case had a halogen, a precursor or a large ligand, or was on Mo or a silicide.", "A random 162 steps were searched again on PET-MAD alone, about three times as hard and from another seed. In rev-vdW-DF2 its top was over 0.1 eV lower (about 14% of a typical barrier) in 24, and that much higher in 11. Only 10 of the lower ones were converged saddles that lead to the products, and those were at most 0.5 eV lower.", "As a test of the program alone, VASP made r²SCAN+rVV10 single points on the same structures for 1099 steps of smaller fragments without spin. Its barriers differed from our DFT code's by a mean 0.004 eV (0.6% of their mean size), and by at most 0.03."], "outcome": "The top is a saddle that was converged on DFT's forces, with a negative curvature along its mode. DFT relaxations from its two sides gave the structures before and after it. Those could stop at 0.05 eV/Å, so either may be a shelf and no true minimum.", "top_above_the_reactants_eV": {"rev-vdW-DF2": 0.56, "r²SCAN+rVV10": 0.58, "optB88-vdW": 0.6, "RPBE": 0.58, "range": "0.04 eV, 7% of their mean size (0.04 eV without RPBE)"}, "reaction_energy_eV": {"rev-vdW-DF2": -0.06, "r²SCAN+rVV10": -0.18, "optB88-vdW": 0.01, "RPBE": -0.07, "range": "0.19 eV, of values near zero (0.19 eV without RPBE)", "signs": "too near zero to tell"}, "rates": {"about": "By transition-state theory, at kT/h over the highest in free energy of the top and the two sides, with no tunnelling, diffusion or count of equivalent paths. Where two fragments meet, a constant is per site, and is to be multiplied by both coverages. The adsorbate's atoms vibrate harmonically on a rigid slab, with imaginary modes and those under 50 cm⁻¹ raised to that, which understates the entropy of what is loosely bound.", "°C": [200, 300, 400], "forward": {"rev-vdW-DF2_zero_point_change_to_the_top_eV": -0.06, "rev-vdW-DF2_prefactor_over_the_top_at_300_°C_per_s": "6.4e+12", "log10_rate_constant_per_s": {"rev-vdW-DF2": [7.4, 8.4, 9.1], "r²SCAN+rVV10": [7.2, 8.2, 8.9], "optB88-vdW": [7.0, 8.1, 8.8], "RPBE": [7.2, 8.2, 9.0], "range": [0.4, 0.3, 0.3], "range_without_RPBE": [0.4, 0.3, 0.3]}}, "backward": {"rev-vdW-DF2_zero_point_change_to_the_top_eV": 0.03, "rev-vdW-DF2_prefactor_over_the_top_at_300_°C_per_s": "5.6e+12", "log10_rate_constant_per_s": {"rev-vdW-DF2": [5.8, 7.0, 7.9], "r²SCAN+rVV10": [4.3, 5.8, 6.8], "optB88-vdW": [6.2, 7.3, 8.2], "RPBE": [5.5, 6.8, 7.7], "range": [1.9, 1.5, 1.4], "range_without_RPBE": [1.9, 1.5, 1.4]}}}, "in_rev-vdW-DF2": {"apart": {"(Cp)*": "C to 1 Ru (×3); C to 2 Ru (×2)", "CHCHCHCHCH*": "C to 3 Ru (×3); C to 1 Ru (×2); H to 1 Ru"}, "along_the_path": {"before": {"eV_against_the_top_on_the_structures_mesh": -0.57, "parting_C3–C5_Å": 1.47, "bonded": "C to 2 Ru (×2); C to 1 Ru (×3)"}, "top": {"eV_against_the_top_on_the_structures_mesh": 0.0, "parting_C3–C5_Å": 1.94, "bonded": "C to 2 Ru (×3); C to 1 Ru (×2)"}, "after": {"eV_against_the_top_on_the_structures_mesh": -0.54, "parting_C3–C5_Å": 2.73, "bonded": "C to 2 Ru (×2); C to 3 Ru; C to 1 Ru (×2)"}}, "at_the_top": {"bonds_to_the_slab_Å": {"C1–Ru(s)": [2.26, 2.35], "C3–Ru(s)": [2.16, 2.17], "C5–Ru(s)": [2.07, 2.38], "C7–Ru(s)": [2.17], "C9–Ru(s)": [2.15]}, "own_bonds_Å": {"C1–C3": 1.49, "C5–C7": 1.45, "C1–C9": 1.46, "C7–C9": 1.47}, "bader_charge_e": -0.72, "bader_charges_e": {"C1": -0.18, "C3": -0.28, "C5": -0.27, "C7": -0.11, "C9": -0.12}, "work_function_eV": {"clean": 5.2, "with_it": 4.32}, "d_band_centre_of_the_bonded_atoms_when_clean_eV": -1.38, "largest_move_of_a_slab_atom_Å": 0.11, "wavenumbers_cm-1": "432i 154 191 209 352 381 457 492 528 588 712 733 759 774 854 894 905 927 1000 1037 1087 1128 1206 1286 1298 2752 2913 2963 3020 3058", "structure_Å": "C1 0.00 0.00 1.61; H2 -0.85 -0.51 2.12; C3 -0.03 1.48 1.48; H4 -0.34 2.07 2.36; C5 1.87 1.81 1.63; H6 2.12 2.68 2.25; C7 2.35 0.50 2.02; H8 3.10 0.40 2.82; C9 1.33 -0.55 1.87; H10 1.44 -1.50 2.39; Ru(s) 1.08 -0.68 -0.26; Ru(s) -1.62 -0.63 0.03; Ru(s) 1.08 2.10 -0.26; Ru(s) -1.56 2.12 0.08; Ru(s) 3.34 0.72 0.10"}}, "run_times": ["a search for a fragment's poses with the learned potential PET-MAD (66 atoms): 385 s on 16 vCPUs (AMD EPYC).", "a search for a step's saddles with the learned potential PET-MAD (66 atoms): 331 s on 16 vCPUs (AMD EPYC).", "rev-vdW-DF2 search for a saddle and its ends in our DFT code, with the learned potential PET-MAD choosing the steps, 2 runs (66 atoms): 259 to 517 s each on 16 vCPUs (AMD EPYC, Intel Xeon).", "rev-vdW-DF2 relaxation of a slab in our DFT code (56 atoms): 27 s on 16 vCPUs (AMD EPYC).", "rev-vdW-DF2 single point on a slab in our DFT code, with a search for lower electronic states, 3 runs (56 to 66 atoms): 19 to 873 s each on 16 vCPUs (AMD EPYC, Intel Xeon).", "r²SCAN+rVV10 single point on a slab in our DFT code, with a search for lower electronic states, 2 runs (56 to 66 atoms): 114 to 134 s each on 16 vCPUs (AMD EPYC).", "optB88-vdW single point on a slab in our DFT code, with a search for lower electronic states, 2 runs (56 to 66 atoms): 45 to 119 s each on 16 vCPUs (AMD EPYC, Intel Xeon).", "RPBE single point on a slab in our DFT code, with a search for lower electronic states, 2 runs (56 to 66 atoms): 31 to 65 s each on 16 vCPUs (AMD EPYC, Intel Xeon).", "searches for saddles and their ends with a learned potential, and not DFT (66 atoms): 16 s on one shared H100.", "rev-vdW-DF2 force constants of an adsorbate by finite differences in our DFT code, 2 runs (66 atoms): 442 to 1,085 s each on 16 vCPUs (AMD EPYC, Intel Xeon)."]}